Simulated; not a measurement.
{"formula": "SrSn4Se5", "space_group": "Immm", "property": "band gap", "method": {"name": "HSE06, without phonons or spin–orbit coupling, but for the values that name the coupling", "program": "dft"}, "notes": ["HSE06's band edges were sought on its k-mesh, at points where the ground state's bands lie at or near their edges, and where its own levels pointed to a narrower gap. So a place that symmetry doesn't fix is usually taken from those bands, and is only rough.", "The change that spin–orbit coupling makes to the gap is from HSE06 made self-consistent with it.", "Coordinates of k are in the reciprocal axes of the conventional cell."], "values": {"band_gap_eV": 0.43, "gap_type": "indirect", "valence_top_at": "near k = (0, 0.47, 0)", "conduction_bottom_at": "zone-boundary point k = (0.5, 0.5, 0)", "least_direct_gap_eV": 0.52, "least_direct_gap_at": "near k = (0, 0.47, 0)", "band_gap_with_spin_orbit_eV": 0.38, "gap_type_with_spin_orbit": "indirect, but nearly direct", "least_direct_gap_with_spin_orbit_eV": 0.4}, "structure": {"cell": {"a": 4.279, "b": 6.045, "c": 21.45}, "sites": [["Sr", "2a", 0, 0, 0], ["Sn", "4i", 0, 0, 0.202], ["Sn", "4i", 0, 0, 0.3991], ["Se", "2d", 0.5, 0, 0.5], ["Se", "4j", 0.5, 0, 0.1039], ["Se", "4j", 0.5, 0, 0.3014]], "relaxed_in": "r²SCAN+rVV10", "starting_structure": "a calculated one from the Alexandria database"}, "ground_state": {"method": "r²SCAN+rVV10", "program": "dft", "energy_above_hull_meV_per_atom": 53, "band_gap_eV": 0.25, "band_gap_with_spin_orbit_eV": 0.21, "magnetic_order": "none"}, "notes_on_the_results": {"notes": ["The coupling changes the ground state's gap, and its direct gaps on average, by so little that the bands are taken not to be inverted by it."], "on_the_method": {"known_error": "In our tests on 27 semiconductors to which it gave under 1 eV, HSE06 missed the measured gap by 0.2 eV on average."}}, "run_times": {"this_property": ["HSE06 single point with band energies, 10 runs (10 atoms): from 28 s (25 k-points, bands at 9 k-points) to 61 s (48 k-points, bands at 11 k-points) on 16 vCPUs (AMD EPYC), summing to 7.0 min.", "HSE06+SOC single point with band energies, 3 runs (10 atoms, 48 k-points): from 3.0 min (bands at 2 k-points) to 4.2 min (bands at 10 k-points) on 32 vCPUs (AMD EPYC), summing to 11 min.", "Together these used 7.7 vCPU-hours."]}}